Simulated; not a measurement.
{"formula": "PtAu2", "space_group": "I4/mmm", "property": "relaxed structure and formation energy", "method": {"name": "r²SCAN", "program": "dft", "known_error": "On alloys and other crystals with few anions or none in our tests, it missed measured formation enthalpies by 0.05 eV per atom and volumes by 1.5% on average. Its competing phases and elements may have used any of our builds. Put on one zero, their energies agreed within 0.13 meV per atom in nine of ten, but about one magnetic run in fifty ended in another state."}, "notes": ["A learned potential took the relaxation's first steps, and DFT finished it. No distortion of lower symmetry was looked for, except any that an order of spins or orbitals brings, so the crystal may be unstable against one.", "The values with spin–orbit coupling rest on a further run, with no atom moved. All the others leave it out.", "The hull is built from a list of measured and predicted phases of these elements, in the same method. Most of those were relaxed by a learned potential and then loosely by DFT, which in a few left the potential's cell as it was.", "In our tests the cohesive energies of 22 transition metals missed by 0.4 eV per atom on average, and a compound carries its elements' errors in proportion.", "The states at the Fermi level are averaged over about 0.1 eV.", "The formation energy is relative to fcc Pt and fcc Au."], "caution": "Some of these results are doubtful; see the notes after them.", "values": {"formation_energy_eV_per_atom": 0.031, "energy_above_hull_meV_per_atom": 31, "cohesive_energy_eV_per_atom": 4.14, "band_gap_eV": 0.0, "states_at_fermi_level_per_eV_per_atom": 0.4, "unenhanced_sommerfeld_coefficient_mJ_per_K2_per_mol_of_atoms": 0.94, "density_g_per_cm3": 19.53, "volume_Å3_per_atom": 16.7, "magnetic_order": "none", "formation_energy_with_spin_orbit_eV_per_atom": 0.029, "band_gap_with_spin_orbit_eV": 0.0, "states_at_fermi_level_with_spin_orbit_per_eV_per_atom": 0.45, "dimensions_of_bonding": 3, "is_polar": false, "nearest_neighbours_Å": {"Pt–Au": 2.85}, "neighbours": {"Pt": "8 Au at 2.85 Å and 4 Pt at 2.86 Å [cuboctahedron]", "Au": "4 Pt at 2.85 Å and 8 Au (4 at 2.86 and 4 at 2.92 Å) [cuboctahedron]"}, "lowest_mixture_of_other_formulas": [{"formula": "Au", "share_of_atoms": 0.667}, {"formula": "Pt", "share_of_atoms": 0.333}], "energy_above_that_mixture_meV_per_atom": 31}, "structure": {"cell": {"a": 2.862, "c": 12.228}, "sites": [["Pt", "2a", 0, 0, 0], ["Au", "4e", 0, 0, 0.3361]], "relaxed_in": "r²SCAN", "before_relaxation": {"source": "a calculated one from the Alexandria database", "space_group": "I4/mmm", "cell": {"a": 2.946, "c": 11.901}, "sites": [["Pt", "2a", 0, 0, 0], ["Au", "4e", 0, 0, 0.3362]]}}, "notes_on_the_results": {"notes": ["Another structure of this formula, one from Alexandria in space group P-3m1, lies 18 meV per atom below the crystal. That structure has a formation energy of 0.013 eV per atom and 16.7 Å³ per atom, and is listed with 3 atoms in its primitive cell. On its own mesh of k-points, that structure's gap is zero in r²SCAN.", "No lower state came from starting with parallel spins."]}, "run_times": {"relaxation_and_ground_state": ["The learned potential PET-MAD, first guess at the structure, which DFT may not use (3 atoms): 19 s on 4 vCPUs (AMD EPYC).", "r²SCAN single point, 4 runs (3 atoms): from 5 s (243 k-points, spin-polarised) to 11 s (576 k-points, spin-polarised, light settings) on 4 vCPUs (Intel Xeon), summing to 28 s.", "r²SCAN relaxation (3 atoms, 800 k-points, 7 steps): 15 s on 4 vCPUs (Intel Xeon).", "r²SCAN relaxation (3 atoms, 4,096 k-points, 7 steps): 6 s on 16 vCPUs (AMD EPYC).", "r²SCAN single point with band energies (3 atoms, 1,125 k-points, bands at 351 k-points): 11 s on 4 vCPUs (Intel Xeon).", "r²SCAN single point with density of states (3 atoms, 3,087 k-points): 12 s on 4 vCPUs (Intel Xeon).", "r²SCAN+SOC single point with density of states (3 atoms, 3,087 k-points): 12 s on 16 vCPUs (AMD EPYC).", "Together these used 10 vCPU-minutes."]}}